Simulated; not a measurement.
{"series": "on hydroxylated monoclinic ZrO₂(-111), with 4.5 bridging OH per nm²: first ZrL₄ binds at O–H and loses L as HL; and in this step the grafted group loses L as HL to another O–H", "what_changes": "the ligand L", "about": "These values are gathered from the members' own records, and the series may have further members that aren't given here. A pair of members is compared in the methods that have both. The methods disagree on it if two put it in opposite orders, each by more than any stated margin, and it's otherwise too close to tell if one is within that margin. Signs are counted likewise. A percentage is null where the mean size is within the margin. Agreement between methods doesn't show that they're right.", "quantities": [{"quantity": "the barrier from the lowest earlier minimum on the surface to the saddle, in eV", "methods_and_checks": ["Plane-wave PAW DFT on slabs in the DFT code, with no zero-point terms. A learned potential proposed the structures, r²SCAN+rVV10 converged them, and any other method is a single point on those. This sort of step missed our check against measurements. Against 4 measured apparent activation energies, of silanes with silica's OH and of water with Al–CH₃, with zero-point terms added, r²SCAN+rVV10 was off by 0.27 eV on average (31% of their mean size), and too low in 2. On the same structures the error was 0.26 eV (30%) in HSE06-D3(BJ), 0.28 eV (33%) in rev-vdW-DF2, 0.48 eV (56%) in RPBE. Of 5 differences over 0.3 eV between those cases, r²SCAN+rVV10 had the right sign in 3, and was off by 0.45 eV (55%) on average. One reference was measured in supercritical CO₂, and one is our slope through two measured rates. No barrier of a metal precursor, or on a nitride, was checked. As a rough test of energies, one molecule's ligand exchanges in r²SCAN+rVV10 released this share of a whole cycle's measured heat, which includes the film's condensation: 72% for Al₂O₃. RPBE has no dispersion term, so can put a state that dispersion binds, as it does a large adsorbed molecule, far too high. The methods' agreement is therefore also counted without it."], "members": [{"member": "Br", "note": "Its own record lists a doubt. Its step draws two distant sites together, and its energies may be far lower at a closer pair. Its largest rise ends at a product far above its lowest. Its saddle is very loose, or another motion's.", "r²SCAN+rVV10": 2.06, "HSE06-D3(BJ)": 2.07, "rev-vdW-DF2": 1.81, "RPBE": 1.35, "ωB97M-V": 2.16}, {"member": "NEtMe", "note": "Its own record lists a doubt. Its largest rise ends at a product far above its lowest.", "r²SCAN+rVV10": 1.16, "HSE06-D3(BJ)": 1.23, "rev-vdW-DF2": 1.03, "RPBE": 0.62, "ωB97M-V": 1.36}, {"member": "NMe₂", "note": "Its own record lists a doubt. Its largest rise ends at a product far above its lowest.", "r²SCAN+rVV10": 1.2, "HSE06-D3(BJ)": 1.26, "rev-vdW-DF2": 1.09, "RPBE": 0.85, "ωB97M-V": 1.39}], "agreement": {"margin": 0.03, "all methods but RPBE": {"on_each_member's_sign": {"agree": 3, "disagree": 0}, "on_each_pair's_order": {"agree": 2, "disagree": 0, "too_close_to_tell": 1}}, "all methods": {"on_each_member's_sign": {"agree": 3, "disagree": 0}, "on_each_pair's_order": {"agree": 2, "disagree": 0, "too_close_to_tell": 1}}, "HSE06-D3(BJ) against r²SCAN+rVV10": {"on_each_member's_sign": {"agree": 3, "disagree": 0}, "on_each_pair's_order": {"agree": 2, "disagree": 0, "too_close_to_tell": 1}, "mean_difference": 0.0467, "mean_absolute_difference_as_percent_of_the_mean_size": 3.2, "mean_absolute_difference_in_changes_between_members_as_percent_of_their_mean_size": 6.7}, "rev-vdW-DF2 against r²SCAN+rVV10": {"on_each_member's_sign": {"agree": 3, "disagree": 0}, "on_each_pair's_order": {"agree": 3, "disagree": 0}, "mean_difference": -0.163, "mean_absolute_difference_as_percent_of_the_mean_size": 11.1, "mean_absolute_difference_in_changes_between_members_as_percent_of_their_mean_size": 15.6}, "ωB97M-V against r²SCAN+rVV10": {"on_each_member's_sign": {"agree": 3, "disagree": 0}, "on_each_pair's_order": {"agree": 2, "disagree": 0, "too_close_to_tell": 1}, "mean_difference": 0.163, "mean_absolute_difference_as_percent_of_the_mean_size": 11.1, "mean_absolute_difference_in_changes_between_members_as_percent_of_their_mean_size": 11.1}, "RPBE against r²SCAN+rVV10": {"on_each_member's_sign": {"agree": 3, "disagree": 0}, "on_each_pair's_order": {"agree": 3, "disagree": 0}, "mean_difference": -0.533, "mean_absolute_difference_as_percent_of_the_mean_size": 36.2, "mean_absolute_difference_in_changes_between_members_as_percent_of_their_mean_size": 40.0}}}, {"quantity": "the reaction energy, in eV"}]}